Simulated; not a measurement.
{"formula": "Na5MoO4N", "space_group": "Cmcm", "property": "refractive index and optical absorption", "method": {"name": "r²SCAN by independent particles, moved to HSE06's gap, without excitons, local fields, phonons or spin–orbit coupling", "program": "dft", "known_error": "In our tests on 54 crystals with direct gaps over 1.2 eV, it missed the refractive index measured below the gap by 3% on average, while Abbe numbers were about a quarter too high, and absorption near the edge was often only half the measured."}, "notes": ["The onsets share the error of HSE06's gap. In our tests on 35 oxides of early transition metals to which it gave over 4 eV, HSE06's gap was always wider than the measured one, mostly an edge of absorption, by 1.0 eV on average.", "Coordinates of k are in the reciprocal axes of the conventional cell.", "The remaining notes are on the crystal's structure and ground state.", "The gap in r²SCAN is typically 20 to 30% too narrow, by our tests."], "values": {"refractive_index_at_long_wavelengths": 1.84, "electronic_permittivity": 3.38, "refractive_index_at_589_nm": 1.89, "refractive_index_at_589_nm_by_polarisation": {"along a": 1.87, "along b": 1.94, "along c": 1.86}, "birefringence_at_long_wavelengths": 0.084, "birefringence_at_589_nm": 0.083, "abbe_number": 22, "onset_of_direct_absorption_at_1_per_μm_eV": 4.21, "onset_above_band_gap_eV": 0.12, "onset_of_direct_absorption_at_10_per_μm_eV": 4.36, "direct_absorption_at_589_nm_per_μm": 0, "efficiency_of_an_ideal_solar_cell_0.5_μm_thick_by_direct_absorption_percent": 0.0}, "structure": {"cell": {"a": 9.766, "b": 5.772, "c": 10.647}, "sites": [["Na", "4a", 0, 0, 0], ["Na", "8e", 0.3095, 0, 0], ["Na", "8g", 0.1883, 0.142, 0.25], ["Mo", "4c", 0, 0.7082, 0.25], ["O", "16h", 0.1376, 0.1958, 0.6274], ["N", "4c", 0, 0.4069, 0.25]], "relaxed_in": "r²SCAN", "starting_structure": "a calculated one from the Materials Project"}, "ground_state": {"method": "r²SCAN", "program": "dft", "energy_above_hull_meV_per_atom": 0, "magnetic_order": "none"}, "notes_on_the_results": {"notes": ["Every transition is moved up by 1.08 eV, which makes the least direct gap 4.16 eV, as in HSE06. The band gap in HSE06 is 4.10 eV, and without phonons nothing is absorbed between the two.", "The transition across r²SCAN's least direct gap, at the zone-boundary point k = (1, 0, 0), is forbidden or nearly so: its Kane energy 2|p|²/m is under 0.01 eV. The first transition at that point whose mean Kane energy is 1 eV or more lies 1.46 eV higher.", "Some polarisation reaches 1 per μm at 4.19 eV, and at 4.38 eV all of them do, a spread of 0.19 eV. By axis, it is first reached at 4.25 eV along a, 4.38 eV along b and 4.19 eV along c.", "Up to 11 eV, the mean ε₂, smoothed, has 5 peaks, of which the lowest in energy and the most prominent are 1.4 at 4.5 eV, 2.8 at 5.2 eV, 4.4 at 6.2 eV and 5.0 at 8.1 eV."]}, "run_times": {"this_property": ["HSE06 single point (22 atoms, 32 k-points): 21 s on 16 vCPUs (AMD EPYC).", "r²SCAN single point with independent-particle optics, 2 runs (22 atoms, 75 k-points): 16 s (1 k-point for the optics, 45 empty bands) and 6.0 min (75 empty bands) on 4 vCPUs (AMD EPYC).", "Together these used 30 vCPU-minutes."]}}